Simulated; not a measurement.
{"material": "amorphous SiO₂/largely crystalline HfO₂ with an oxide layer of 50% Nb and 50% W", "family": "dipole layers between amorphous silica and largely crystalline hafnia", "design": {"dopant": "W", "codopant": "Nb", "share": 50}, "added_cations_1e14_per_cm2": {"Nb": 3.63, "W": 3.63}, "method": "Learned potentials made this structure. NEP89 quenched the two films, and PET-MAD relaxed them, and then, with every mass set to 25 u, melted the middle of the stack at 5000 K, held it at 3200 K for 4.5 ps, cooled it to 1400 K in 9 ps and then to 100 K, and relaxed it. r²SCAN at 500 eV (PAW, Γ point, dipole correction) then relaxed it for up to 12 steps, towards 0.12 eV/Å. Atoms tagged 0 stayed where the potentials put them, and those tagged 2 moved as one body. The undoped stacks' and crystalline oxides' values were calculated beforehand in the DFT code, with the same PAW files. A threshold shift is the vacuum step of a blank, which is the same stack with a layer of HfO₂, less this stack's.", "check_against_measurements": "This method missed its check: for six elements, differences between mean shifts were 0.32 V off, where 0.25 was allowed and predicting no change gives 0.44. That supports a large change's direction, and not its size. The other quantities are unchecked. No measured shift was compared for Nb. No measured shift was compared for W.", "limits": "There is no silicon channel, gate metal or fixed charge, and the layer was put at the interface by hand. The potentials have no explicit long-range electrostatics. PET-MAD's energies favour large dipoles more than r²SCAN's do, so it probably exaggerates differences between layers. The slab's free faces can set its gap. The melt's height is fixed by an assumed volume for each oxide, which the added thickness mostly repeats.", "note": "This is one small glass. Its step scatters from glass to glass by 0.6 to 1.2 V, depending on the layer, so only the mean of many is a prediction. A state's shares are as the DFT code divides it among the atoms, and another division would give other shares.", "zero_of_the_shifts": "The blank only adds HfO₂ to HfO₂, which should shift nothing, yet its vacuum step lies 0.26 ± 0.05 V from that of the stack with no layer, for an unknown cause. So the zero of these shifts is unsure by about that much, and those from the blank were mostly more negative than the measured ones. This layer's mean shift is negative from the blank and positive from the stack with no layer, so the calculation doesn't show which way it moves a threshold.", "threshold_shift_of_all_cells_V": {"mean": -0.251, "standard_error": 0.067, "cells": 125, "mean_from_the_stack_with_no_layer": 0.015}, "r2SCAN": {"vacuum_step_hafnia_less_silica_eV": -0.479, "slab_gap_eV": 2.402, "highest_filled_state_shares": {"O": 0.95, "Si": 0.0, "Hf": 0.05, "Nb": 0.0, "W": 0.0}, "lowest_empty_state_shares": {"O": 0.36, "Si": 0.01, "Hf": 0.0, "Nb": 0.11, "W": 0.51}, "threshold_shift_V": -1.196, "largest_force_left_eV_per_angstrom": 1.172, "dopants": {"Nb": {"effective_coordination_number": 4.85, "oxygen_bond_angstrom": 1.938, "share_of_its_oxygens_on_Si": 0.05, "share_of_its_oxygens_on_Hf": 0.65}, "W": {"effective_coordination_number": 4.65, "oxygen_bond_angstrom": 1.84, "share_of_its_oxygens_on_Si": 0.2, "share_of_its_oxygens_on_Hf": 0.6}}, "Si_O_Si_bridges": 46, "oxygens_on_one_Si": 5, "O_O_bonds": 0}, "structure_from_the_learned_potentials": {"cell_angstrom": [10.5, 10.5, 31.0], "elements": "O O O Si O O O Si Si Si O O O O Si O O O O O O O O O O Si Si O O O Si Si O Si O O Si O O O Si Si Si O Si O O Si O O O O O O O O Si O Si O O Si Si O Si O Si Si O Si O O O Hf O O Hf O O Hf O O O Hf O O Hf Hf Hf O O Hf Hf O O O Hf Hf O O O O O O O Hf O Hf Hf Hf O O O O O O O Hf O O Hf O O Hf O Hf O O O Hf Hf O Hf O O O O O O O O Hf Hf O O Nb W W O O O O O W O Nb O O O O O O W O Nb O O O O Nb O O O O", "tags": "100111011010110110000010100110101110001000001010011100100010110000110111221221111112122221112211212222122111121212221111221121111111212112222121111111111111111111111111111111", "positions_angstrom": [[6.385, 9.098, 12.645], [8.244, 7.063, 5.476], [1.873, 1.411, 7.295], [2.702, 4.32, 13.794], [2.059, 5.597, 12.984], [2.426, 6.304, 10.488], [1.326, 9.439, 7.564], [6.858, 6.602, 10.879], [0.096, 2.985, 9.742], [7.905, 9.722, 8.771], [7.514, 1.119, 14.952], [9.821, 8.393, 6.754], [5.669, 7.668, 10.574], [2.116, 2.83, 13.452], [4.308, 3.884, 6.684], [2.029, 0.445, 12.335], [7.104, 3.641, 14.671], [9.495, 9.501, 9.101], [7.973, 9.884, 5.56], [5.726, 4.216, 5.961], [7.394, 2.097, 5.828], [3.8, 10.243, 7.789], [10.427, 1.303, 13.493], [7.485, 3.846, 7.877], [7.35, 5.851, 9.577], [7.238, 3.66, 6.265], [0.405, 1.994, 7.044], [1.727, 3.382, 9.704], [6.197, 5.528, 11.892], [1.698, 5.361, 8.031], [5.026, 8.394, 11.882], [2.68, 9.256, 8.412], [4.025, 4.116, 10.822], [2.486, 9.664, 11.495], [10.311, 1.91, 10.953], [7.784, 0.582, 7.89], [1.443, 4.853, 6.5], [3.001, 4.612, 5.99], [4.283, 4.392, 13.413], [8.394, 4.509, 5.486], [8.338, 4.94, 8.735], [3.43, 1.327, 7.685], [1.965, 6.646, 8.97], [0.536, 7.417, 9.027], [7.744, 9.158, 11.615], [4.382, 4.26, 8.288], [9.501, 4.231, 9.727], [0.031, 8.687, 8.157], [7.431, 8.528, 7.733], [2.201, 9.732, 9.909], [4.106, 9.645, 11.56], [8.071, 7.56, 11.465], [0.649, 3.451, 6.408], [0.347, 5.81, 5.697], [7.2, 9.809, 10.216], [4.195, 2.248, 6.597], [9.213, 5.822, 6.012], [9.158, 5.789, 7.639], [5.088, 4.348, 12.009], [9.852, 1.128, 6.164], [4.096, 7.207, 12.514], [1.541, 1.312, 13.615], [8.248, 0.815, 6.337], [3.086, 7.684, 8.351], [8.273, 8.459, 6.317], [10.147, 2.132, 8.44], [2.559, 6.82, 12.039], [3.416, 3.463, 9.477], [3.798, 1.894, 9.157], [9.557, 1.141, 12.16], [1.827, 8.283, 12.1], [7.584, 9.645, 18.125], [9.328, 0.974, 23.248], [5.405, 9.811, 23.949], [5.286, 9.304, 21.66], [4.131, 2.668, 25.147], [5.604, 6.131, 23.636], [7.994, 9.126, 20.628], [9.611, 7.926, 22.756], [1.24, 6.111, 20.076], [4.923, 6.031, 21.445], [8.217, 1.996, 12.424], [8.851, 7.176, 16.907], [3.024, 7.694, 24.893], [0.455, 2.586, 21.507], [1.236, 4.344, 23.454], [5.498, 2.598, 23.606], [7.958, 0.931, 24.785], [0.567, 6.34, 23.436], [10.014, 6.952, 19.437], [8.321, 1.933, 20.372], [8.896, 0.226, 19.635], [2.784, 4.347, 24.756], [3.585, 9.648, 25.342], [9.051, 3.698, 22.992], [7.339, 6.828, 22.58], [0.166, 2.542, 23.713], [1.446, 2.813, 19.695], [6.204, 8.079, 24.438], [7.053, 5.919, 25.134], [3.99, 4.251, 23.111], [6.519, 4.317, 23.229], [2.052, 6.64, 21.885], [8.918, 9.452, 24.747], [1.33, 8.289, 23.984], [7.705, 2.616, 16.594], [2.799, 9.854, 21.361], [3.496, 7.967, 21.294], [9.213, 3.574, 21.013], [8.179, 7.553, 24.308], [10.052, 9.51, 18.194], [9.327, 2.601, 25.266], [0.227, 5.533, 17.32], [1.653, 2.677, 25.318], [1.755, 6.102, 25.197], [1.308, 0.685, 23.778], [5.104, 2.574, 21.474], [8.607, 7.088, 21.05], [5.36, 0.007, 16.567], [4.419, 7.843, 19.526], [10.416, 9.781, 23.185], [4.058, 7.721, 23.235], [1.815, 8.11, 19.868], [0.196, 0.685, 16.949], [6.342, 10.488, 25.524], [4.135, 3.677, 17.304], [5.487, 0.16, 19.451], [8.283, 4.354, 17.341], [8.103, 5.062, 20.182], [4.448, 0.644, 21.017], [6.241, 8.814, 19.489], [4.198, 9.614, 14.588], [8.09, 4.245, 24.632], [2.823, 1.334, 19.937], [6.621, 0.87, 23.22], [10.458, 4.279, 19.46], [7.504, 7.061, 19.192], [6.852, 2.684, 25.114], [9.483, 5.977, 24.644], [4.008, 0.872, 23.271], [4.209, 5.959, 25.155], [1.516, 10.056, 19.782], [2.884, 1.067, 24.917], [0.092, 4.753, 14.752], [10.491, 2.628, 16.299], [5.972, 10.123, 14.919], [0.808, 4.271, 16.236], [6.828, 2.309, 13.565], [7.366, 8.912, 15.46], [2.596, 4.429, 15.439], [2.038, 10.417, 17.63], [8.988, 10.089, 12.079], [5.715, 7.908, 17.583], [4.09, 7.1, 17.685], [5.901, 2.765, 17.112], [3.353, 0.04, 16.23], [2.473, 4.331, 20.678], [3.205, 8.294, 16.723], [5.38, 1.23, 13.784], [8.743, 1.238, 17.573], [2.792, 6.134, 18.649], [10.45, 10.092, 21.074], [8.666, 8.912, 16.833], [3.613, 1.815, 16.37], [4.323, 4.325, 21.012], [1.774, 0.566, 15.054], [4.567, 5.59, 16.753], [10.156, 5.732, 21.642], [4.672, 4.031, 19.201], [8.798, 5.741, 18.475], [2.117, 3.46, 17.82], [9.84, 9.781, 15.733], [0.314, 1.222, 19.024], [6.001, 3.03, 12.059]]}, "structure_after_r2SCAN": {"cell_angstrom": [10.5, 10.5, 31.0], "elements": "O O O Si O O O Si Si Si O O O O Si O O O O O O O O O O Si Si O O O Si Si O Si O O Si O O O Si Si Si O Si O O Si O O O O O O O O Si O Si O O Si Si O Si O Si Si O Si O O O Hf O O Hf O O Hf O O O Hf O O Hf Hf Hf O O Hf Hf O O O Hf Hf O O O O O O O Hf O Hf Hf Hf O O O O O O O Hf O O Hf O O Hf O Hf O O O Hf Hf O Hf O O O O O O O O Hf Hf O O Nb W W O O O O O W O Nb O O O O O O W O Nb O O O O Nb O O O O", "tags": "100111011010110110000010100110101110001000001010011100100010110000110111221221111112122221112211212222122111121212221111221121111111212112222121111111111111111111111111111111", "positions_angstrom": [[6.388, 9.148, 12.594], [8.244, 7.063, 5.476], [1.873, 1.411, 7.295], [2.576, 4.319, 13.87], [2.121, 5.652, 12.983], [2.444, 6.31, 10.477], [1.326, 9.439, 7.564], [6.813, 6.616, 10.859], [0.097, 2.985, 9.739], [7.905, 9.722, 8.771], [7.517, 1.045, 14.801], [9.821, 8.393, 6.754], [5.664, 7.722, 10.509], [2.186, 2.773, 13.39], [4.308, 3.884, 6.684], [1.9, 0.404, 12.336], [7.429, 3.589, 14.497], [9.495, 9.501, 9.101], [7.973, 9.884, 5.56], [5.726, 4.216, 5.961], [7.394, 2.097, 5.828], [3.8, 10.243, 7.789], [10.341, 1.409, 13.457], [7.485, 3.846, 7.877], [7.343, 5.838, 9.582], [7.238, 3.66, 6.265], [0.405, 1.994, 7.044], [1.722, 3.38, 9.684], [6.109, 5.596, 11.885], [1.698, 5.361, 8.031], [5.032, 8.461, 11.818], [2.68, 9.256, 8.412], [4.007, 4.117, 10.814], [2.463, 9.675, 11.487], [10.318, 1.894, 10.928], [7.784, 0.582, 7.89], [1.443, 4.853, 6.5], [3.001, 4.612, 5.99], [4.197, 4.394, 13.413], [8.394, 4.509, 5.486], [8.338, 4.94, 8.735], [3.43, 1.327, 7.685], [1.965, 6.646, 8.97], [0.536, 7.417, 9.027], [7.789, 9.144, 11.609], [4.382, 4.26, 8.288], [9.501, 4.229, 9.716], [0.031, 8.687, 8.157], [7.431, 8.528, 7.733], [2.187, 9.749, 9.895], [4.09, 9.709, 11.534], [8.04, 7.54, 11.457], [0.649, 3.451, 6.408], [0.347, 5.81, 5.697], [7.235, 9.828, 10.226], [4.195, 2.248, 6.597], [9.213, 5.822, 6.012], [9.158, 5.789, 7.639], [5.017, 4.395, 12.043], [9.852, 1.128, 6.164], [4.125, 7.28, 12.477], [1.468, 1.34, 13.592], [8.248, 0.815, 6.337], [3.086, 7.684, 8.351], [8.273, 8.459, 6.317], [10.147, 2.132, 8.44], [2.595, 6.843, 12.028], [3.415, 3.461, 9.482], [3.798, 1.894, 9.157], [9.562, 1.064, 12.092], [1.833, 8.285, 12.07], [7.494, 9.596, 18.097], [9.276, 0.903, 23.136], [5.353, 9.74, 23.836], [5.208, 9.244, 21.535], [4.079, 2.597, 25.034], [5.552, 6.06, 23.524], [7.914, 9.085, 20.559], [9.568, 7.856, 22.642], [1.178, 6.055, 19.961], [4.888, 5.927, 21.341], [8.068, 1.699, 12.16], [8.673, 7.169, 16.82], [2.972, 7.623, 24.78], [0.402, 2.536, 21.388], [1.184, 4.273, 23.341], [5.446, 2.527, 23.494], [7.906, 0.86, 24.672], [0.515, 6.269, 23.324], [9.948, 6.883, 19.298], [8.282, 1.92, 20.232], [8.822, 0.174, 19.531], [2.732, 4.276, 24.643], [3.533, 9.578, 25.229], [8.995, 3.627, 22.869], [7.293, 6.754, 22.469], [0.114, 2.471, 23.601], [1.36, 2.745, 19.639], [6.151, 8.008, 24.325], [7.001, 5.848, 25.021], [3.938, 4.18, 22.998], [6.466, 4.246, 23.117], [2.002, 6.567, 21.776], [8.866, 9.381, 24.634], [1.278, 8.218, 23.871], [7.767, 2.578, 16.432], [2.718, 9.796, 21.25], [3.415, 7.916, 21.198], [9.152, 3.562, 20.889], [8.127, 7.482, 24.195], [9.958, 9.47, 18.091], [9.275, 2.53, 25.153], [0.009, 5.43, 17.018], [1.601, 2.606, 25.206], [1.702, 6.031, 25.085], [1.256, 0.614, 23.665], [5.039, 2.502, 21.355], [8.548, 7.052, 20.944], [5.298, -0.06, 16.489], [4.358, 7.659, 19.458], [10.363, 9.71, 23.072], [4.006, 7.65, 23.122], [1.756, 8.043, 19.768], [0.133, 0.604, 16.833], [6.29, 10.417, 25.411], [4.174, 3.631, 17.109], [5.299, 0.072, 19.306], [8.11, 4.285, 17.365], [8.042, 5.044, 20.09], [4.351, 0.591, 20.907], [6.131, 8.762, 19.44], [4.085, 9.758, 14.441], [8.038, 4.174, 24.519], [2.731, 1.282, 19.836], [6.569, 0.799, 23.107], [10.419, 4.228, 19.315], [7.392, 7.027, 19.12], [6.8, 2.612, 25.002], [9.431, 5.906, 24.531], [3.956, 0.801, 23.158], [4.157, 5.888, 25.043], [1.436, 9.991, 19.664], [2.831, 0.996, 24.804], [0.789, 4.444, 14.512], [10.254, 2.616, 16.26], [5.89, 10.195, 14.819], [0.874, 4.084, 16.289], [6.885, 2.289, 13.43], [7.247, 8.935, 15.379], [2.822, 4.268, 15.544], [1.933, 10.284, 17.543], [9.128, 9.964, 12.039], [5.611, 7.972, 17.528], [4.041, 7.058, 17.575], [5.888, 2.755, 16.727], [3.284, -0.053, 16.173], [2.431, 4.287, 20.525], [3.196, 8.262, 16.551], [5.338, 1.379, 13.779], [8.636, 1.105, 17.42], [2.64, 6.102, 18.412], [10.382, 10.03, 20.959], [8.53, 8.914, 16.742], [3.544, 1.695, 16.465], [4.284, 4.248, 20.876], [1.648, 0.618, 15.056], [4.693, 5.593, 16.719], [10.111, 5.67, 21.512], [4.624, 3.95, 19.05], [8.673, 5.74, 18.352], [2.019, 3.416, 17.668], [9.769, 9.701, 15.64], [0.238, 1.179, 18.895], [6.032, 3.137, 12.026]]}, "run_times": ["melt and quench of 2 cells with the learned potential PET-MAD, 64 runs (174 atoms): 2,181 to 5,642 s each on 4 vCPUs (AMD EPYC, Intel Xeon).", "r²SCAN relaxation, 128 runs (174 atoms): 111 to 949 s each on 16 vCPUs (AMD EPYC, Intel Xeon).", "HSE06 single point, 4 runs (174 atoms): 442 to 530 s each on 16 vCPUs (AMD EPYC)."]}